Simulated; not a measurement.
{"material": "amorphous SiO₂/largely crystalline HfO₂ with an oxide layer of 50% Sr and 50% Ta", "family": "dipole layers between amorphous silica and largely crystalline hafnia", "design": {"dopant": "Ta", "codopant": "Sr", "share": 50}, "added_cations_1e14_per_cm2": {"Sr": 3.63, "Ta": 3.63}, "method": "Learned potentials made this structure. NEP89 quenched the two films, and PET-MAD relaxed them, and then, with every mass set to 25 u, melted the middle of the stack at 5000 K, held it at 3200 K for 4.5 ps, cooled it to 1400 K in 9 ps and then to 100 K, and relaxed it. r²SCAN at 500 eV (PAW, Γ point, dipole correction) then relaxed it for up to 12 steps, towards 0.12 eV/Å. Atoms tagged 0 stayed where the potentials put them, and those tagged 2 moved as one body. The undoped stacks' and crystalline oxides' values were calculated beforehand in the DFT code, with the same PAW files. A threshold shift is the vacuum step of a blank, which is the same stack with a layer of HfO₂, less this stack's.", "check_against_measurements": "This method missed its check: for six elements, differences between mean shifts were 0.32 V off, where 0.25 was allowed and predicting no change gives 0.44. That supports a large change's direction, and not its size. The other quantities are unchecked. Measured with Sr alone, in other stacks: the most negative of five caps of unknown dose (Kirsch et al., Applied Physics Letters, 2008), whose shifts were 0.25 to 0.6 V in size (Sivasubramani et al., VLSI Symposium 2007).", "limits": "There is no silicon channel, gate metal or fixed charge, and the layer was put at the interface by hand. The potentials have no explicit long-range electrostatics. PET-MAD's energies favour large dipoles more than r²SCAN's do, so it probably exaggerates differences between layers. The slab's free faces can set its gap. The melt's height is fixed by an assumed volume for each oxide, which the added thickness mostly repeats.", "note": "This is one small glass. Its step scatters from glass to glass by 0.6 to 1.2 V, depending on the layer, so only the mean of many is a prediction. A state's shares are as the DFT code divides it among the atoms, and another division would give other shares.", "zero_of_the_shifts": "The blank only adds HfO₂ to HfO₂, which should shift nothing, yet its vacuum step lies 0.26 ± 0.05 V from that of the stack with no layer, for an unknown cause. So the zero of these shifts is unsure by about that much, and those from the blank were mostly more negative than the measured ones.", "threshold_shift_of_all_cells_V": {"mean": -0.627, "standard_error": 0.074, "cells": 128, "mean_from_the_stack_with_no_layer": -0.362}, "r2SCAN": {"vacuum_step_hafnia_less_silica_eV": -0.776, "slab_gap_eV": 4.329, "highest_filled_state_shares": {"Si": 0.0, "O": 0.95, "Hf": 0.03, "Ta": 0.01, "Sr": 0.01}, "lowest_empty_state_shares": {"Si": 0.01, "O": 0.38, "Hf": 0.23, "Ta": 0.38, "Sr": 0.01}, "threshold_shift_V": -0.918, "largest_force_left_eV_per_angstrom": 0.104, "dopants": {"Sr": {"effective_coordination_number": 5.66, "oxygen_bond_angstrom": 2.57, "share_of_its_oxygens_on_Si": 0.29, "share_of_its_oxygens_on_Hf": 0.5}, "Ta": {"effective_coordination_number": 4.58, "oxygen_bond_angstrom": 1.923, "share_of_its_oxygens_on_Si": 0.17, "share_of_its_oxygens_on_Hf": 0.56}}, "Si_O_Si_bridges": 45, "oxygens_on_one_Si": 6, "O_O_bonds": 0}, "structure_from_the_learned_potentials": {"cell_angstrom": [10.5, 10.5, 29.0], "elements": "Si O O O O O Si O O O O O Si Si O Si O O O Si O O O Si O Si Si Si O O Si Si O Si Si Si O O O Si Si O Si O O Si O O O O O Si O Si O O O O Si O Si O Si O O O O O O O O O O O O O O O Hf Hf O O O O O Hf Hf Hf Hf O O O O O O O Hf O Hf Hf O Hf O Hf Hf O O O O O Hf O O O O O O Hf O O O Hf O O Hf Hf O Hf O O Hf O Hf Hf O Hf O O O O O O Hf Hf O O O O O Ta Sr O Sr O Ta Sr O O Sr O O O Ta O Ta O", "tags": "1101111100111111100001001000011101100010000010000010101010100010111001111112221212212121112122112122222122211121121221121211111222122122111222111111111111111111111111", "positions_angstrom": [[10.102, 1.344, 11.603], [0.903, 5.122, 12.986], [5.498, 1.942, 7.589], [5.445, 7.588, 11.729], [8.616, 0.751, 12.099], [3.711, 7.546, 9.753], [2.444, 6.71, 9.255], [0.563, 0.191, 12.101], [8.62, 5.064, 6.49], [3.021, 6.167, 7.796], [3.867, 1.293, 12.371], [6.214, 0.863, 11.338], [4.923, 8.331, 10.386], [7.144, 1.149, 12.67], [0.847, 7.631, 12.287], [6.472, 3.926, 12.056], [7.9, 6.871, 11.615], [2.45, 4.68, 5.587], [6.457, 4.384, 7.818], [3.416, 8.642, 6.051], [3.221, 0.674, 7.229], [8.241, 5.963, 9.019], [1.993, 8.897, 6.846], [6.089, 3.212, 6.767], [6.189, 5.271, 12.89], [8.752, 9.887, 7.112], [2.376, 6.126, 6.281], [6.188, 8.374, 7.601], [5.011, 3.895, 5.764], [4.028, 1.481, 9.698], [0.846, 6.158, 11.691], [4.635, 0.769, 11.024], [9.232, 0.253, 5.812], [8.445, 5.671, 10.585], [1.052, 3.513, 12.836], [0.744, 7.982, 7.373], [3.233, 3.182, 7.582], [9.786, 8.64, 7.284], [1.11, 7.591, 8.904], [7.53, 5.58, 7.606], [8.826, 3.444, 6.391], [0.48, 1.343, 7.43], [0.002, 1.269, 5.87], [3.533, 9.895, 5.02], [2.006, 5.834, 10.548], [3.462, 3.5, 5.983], [7.404, 2.807, 5.919], [4.726, 8.61, 6.984], [8.807, 0.345, 8.431], [3.287, 2.171, 5.076], [7.555, 4.34, 10.917], [3.953, 1.818, 8.131], [2.387, 3.336, 11.915], [2.821, 0.724, 5.623], [4.996, 3.458, 11.559], [9.991, 2.781, 5.463], [6.773, 0.281, 13.986], [9.069, 2.975, 7.933], [6.565, 6.8, 12.584], [6.768, 6.92, 7.183], [9.789, 1.638, 8.49], [0.836, 6.633, 6.443], [3.802, 2.949, 12.575], [7.237, 9.408, 6.938], [4.259, 9.703, 10.955], [10.226, 1.7, 10.015], [10.226, 2.853, 12.202], [3.229, 7.18, 5.37], [1.272, 0.677, 5.109], [9.997, 5.643, 10.906], [7.074, 2.74, 12.973], [6.062, 8.542, 9.239], [9.243, 5.436, 20.31], [0.942, 9.069, 19.888], [3.742, 1.892, 20.301], [10.094, 5.379, 23.931], [2.037, 5.385, 23.97], [7.605, 3.636, 22.162], [2.404, 1.962, 18.68], [0.889, 0.129, 23.55], [3.932, 3.53, 18.284], [10.131, 3.628, 21.973], [2.038, 8.878, 23.97], [6.869, 8.768, 16.23], [4.838, 5.391, 23.912], [2.472, 8.731, 18.626], [3.469, 8.883, 22.435], [10.218, 3.453, 19.906], [4.166, 3.656, 16.079], [6.21, 1.812, 19.776], [4.84, 1.89, 23.913], [3.731, 8.79, 20.342], [10.131, 7.13, 21.974], [4.88, 7.135, 21.953], [1.162, 0.146, 15.183], [8.899, 8.971, 20.307], [8.722, 5.386, 22.458], [1.328, 2.64, 14.142], [8.721, 1.886, 22.457], [0.889, 7.131, 23.552], [7.607, 7.138, 22.162], [6.13, 0.139, 23.545], [4.838, 8.888, 23.909], [2.713, 5.34, 18.437], [0.89, 3.63, 23.552], [2.351, 0.131, 22.152], [4.878, 3.634, 21.957], [9.488, 1.219, 15.899], [8.084, 5.795, 16.312], [9.066, 10.098, 17.985], [6.131, 3.637, 23.545], [6.416, 5.474, 20.144], [6.397, 6.992, 17.98], [7.278, 5.388, 23.975], [3.804, 5.385, 20.246], [2.353, 3.634, 22.155], [10.094, 8.887, 23.929], [7.48, 8.844, 18.305], [5.317, 5.464, 15.782], [2.04, 1.88, 23.97], [8.961, 1.82, 20.242], [6.131, 7.138, 23.542], [6.118, 10.437, 17.826], [0.703, 0.989, 17.835], [5.121, 7.105, 19.852], [7.8, 5.366, 18.591], [3.768, 7.196, 18.299], [3.47, 1.883, 22.438], [7.281, 1.89, 23.98], [7.603, 0.14, 22.163], [5.316, 3.603, 19.795], [7.278, 8.89, 23.976], [3.469, 5.386, 22.437], [5.038, 0.189, 19.751], [2.35, 7.133, 22.15], [8.721, 8.889, 22.456], [8.936, 7.222, 18.328], [1.412, 3.864, 18.928], [2.752, 5.089, 16.499], [4.878, 0.136, 21.956], [10.098, 1.88, 23.926], [10.129, 0.127, 21.971], [10.172, 7.353, 19.9], [10.184, 0.223, 19.75], [6.868, 7.412, 14.029], [3.378, 0.07, 18.468], [9.657, 8.586, 15.262], [0.039, 3.87, 16.155], [9.076, 3.842, 18.36], [0.688, 2.228, 15.889], [0.106, 6.304, 16.248], [1.156, 8.688, 17.1], [9.387, 8.889, 12.885], [6.22, 8.884, 19.877], [10.379, 9.914, 16.323], [7.708, 2.004, 17.668], [6.425, 3.997, 18.104], [2.542, 2.347, 16.582], [2.427, 9.845, 13.339], [4.027, 3.391, 14.086], [1.221, 6.646, 18.838], [4.27, 9.839, 15.221], [5.808, 0.025, 15.746], [5.495, 1.872, 16.064], [6.602, 6.762, 15.918], [1.002, 1.734, 20.185]]}, "structure_after_r2SCAN": {"cell_angstrom": [10.5, 10.5, 29.0], "elements": "Si O O O O O Si O O O O O Si Si O Si O O O Si O O O Si O Si Si Si O O Si Si O Si Si Si O O O Si Si O Si O O Si O O O O O Si O Si O O O O Si O Si O Si O O O O O O O O O O O O O O O Hf Hf O O O O O Hf Hf Hf Hf O O O O O O O Hf O Hf Hf O Hf O Hf Hf O O O O O Hf O O O O O O Hf O O O Hf O O Hf Hf O Hf O O Hf O Hf Hf O Hf O O O O O O Hf Hf O O O O O Ta Sr O Sr O Ta Sr O O Sr O O O Ta O Ta O", "tags": "1101111100111111100001001000011101100010000010000010101010100010111001111112221212212121112122112122222122211121121221121211111222122122111222111111111111111111111111", "positions_angstrom": [[10.28, 1.421, 11.546], [1.097, 5.183, 12.909], [5.498, 1.942, 7.589], [5.458, 7.53, 11.639], [8.778, 0.85, 11.955], [3.685, 7.75, 9.66], [2.486, 6.786, 9.227], [0.731, 0.258, 12.029], [8.62, 5.064, 6.49], [3.021, 6.167, 7.796], [4.065, 1.451, 12.32], [6.367, 0.946, 11.186], [4.952, 8.383, 10.364], [7.307, 1.239, 12.509], [0.994, 7.71, 12.243], [6.644, 4.013, 11.946], [7.982, 6.983, 11.416], [2.45, 4.68, 5.587], [6.457, 4.384, 7.818], [3.416, 8.642, 6.051], [3.221, 0.674, 7.229], [8.356, 5.996, 8.934], [1.993, 8.897, 6.846], [6.089, 3.212, 6.767], [6.421, 5.349, 12.812], [8.752, 9.887, 7.112], [2.376, 6.126, 6.281], [6.188, 8.374, 7.601], [5.011, 3.895, 5.764], [4.056, 1.466, 9.684], [0.989, 6.241, 11.651], [4.772, 0.837, 10.991], [9.232, 0.253, 5.812], [8.594, 5.745, 10.496], [1.287, 3.588, 12.676], [0.744, 7.982, 7.373], [3.233, 3.182, 7.582], [9.786, 8.64, 7.284], [1.108, 7.604, 8.902], [7.53, 5.58, 7.606], [8.826, 3.444, 6.391], [0.48, 1.343, 7.43], [0.002, 1.269, 5.87], [3.533, 9.895, 5.02], [2.151, 5.904, 10.527], [3.462, 3.5, 5.983], [7.404, 2.807, 5.919], [4.726, 8.61, 6.984], [8.807, 0.345, 8.431], [3.287, 2.171, 5.076], [7.76, 4.391, 10.835], [3.953, 1.818, 8.131], [2.568, 3.459, 11.667], [2.821, 0.724, 5.623], [5.192, 3.585, 11.354], [9.991, 2.781, 5.463], [6.975, 0.337, 13.795], [9.069, 2.975, 7.933], [6.703, 6.883, 12.446], [6.768, 6.92, 7.183], [9.789, 1.638, 8.49], [0.836, 6.633, 6.443], [3.978, 3.12, 12.375], [7.237, 9.408, 6.938], [4.401, 9.762, 11.032], [10.351, 1.744, 9.957], [10.42, 2.931, 12.131], [3.229, 7.18, 5.37], [1.272, 0.677, 5.109], [10.137, 5.751, 10.857], [7.205, 2.811, 12.861], [6.098, 8.581, 9.227], [9.702, 5.725, 20.022], [1.384, 9.368, 19.592], [4.201, 2.209, 20.011], [10.566, 5.68, 23.646], [2.509, 5.686, 23.685], [8.077, 3.938, 21.877], [2.842, 2.27, 18.42], [1.361, 0.43, 23.266], [4.372, 3.842, 17.989], [10.603, 3.93, 21.689], [2.51, 9.18, 23.686], [7.243, 9.013, 16.0], [5.31, 5.692, 23.627], [2.918, 9.025, 18.338], [3.941, 9.185, 22.151], [10.667, 3.744, 19.624], [4.49, 3.922, 15.801], [6.653, 2.094, 19.494], [5.312, 2.191, 23.629], [4.169, 9.078, 20.047], [10.603, 7.432, 21.689], [5.352, 7.437, 21.669], [1.572, 0.379, 15.034], [9.344, 9.267, 20.017], [9.194, 5.688, 22.173], [1.729, 2.691, 13.908], [9.193, 2.188, 22.173], [1.361, 7.433, 23.268], [8.079, 7.44, 21.878], [6.602, 0.44, 23.261], [5.311, 9.189, 23.625], [3.156, 5.646, 18.158], [1.362, 3.932, 23.268], [2.823, 0.432, 21.868], [5.351, 3.935, 21.673], [9.847, 1.41, 15.607], [8.464, 6.066, 16.043], [9.489, 10.37, 17.716], [6.603, 3.939, 23.26], [6.872, 5.757, 19.893], [6.824, 7.259, 17.765], [7.751, 5.69, 23.69], [4.259, 5.68, 19.96], [2.825, 3.935, 21.871], [10.566, 9.188, 23.645], [7.919, 9.112, 18.076], [5.677, 5.698, 15.599], [2.512, 2.181, 23.685], [9.414, 2.116, 19.96], [6.603, 7.44, 23.258], [6.539, 10.712, 17.593], [1.065, 1.341, 17.59], [5.563, 7.386, 19.58], [8.254, 5.64, 18.342], [4.214, 7.491, 18.003], [3.942, 2.184, 22.154], [7.753, 2.191, 23.695], [8.075, 0.441, 21.879], [5.762, 3.89, 19.518], [7.75, 9.191, 23.691], [3.941, 5.687, 22.153], [5.474, 0.482, 19.484], [2.822, 7.435, 21.866], [9.193, 9.19, 22.172], [9.371, 7.508, 18.051], [1.867, 4.17, 18.676], [3.078, 5.373, 16.217], [5.35, 0.438, 21.672], [10.57, 2.182, 23.642], [10.601, 0.428, 21.686], [10.624, 7.652, 19.614], [10.632, 0.524, 19.482], [7.114, 7.613, 13.806], [3.801, 0.372, 18.191], [10.059, 8.786, 14.979], [0.372, 4.068, 15.765], [9.544, 4.13, 18.063], [1.048, 2.417, 15.68], [0.537, 6.461, 15.923], [1.535, 8.949, 16.863], [9.493, 8.966, 12.68], [6.662, 9.168, 19.63], [10.731, 10.113, 16.065], [8.134, 2.288, 17.359], [6.892, 4.267, 17.859], [2.913, 2.634, 16.339], [2.644, 9.894, 13.222], [4.262, 3.698, 13.824], [1.67, 6.937, 18.577], [4.526, 9.98, 15.14], [6.068, 0.223, 15.582], [5.792, 2.092, 15.787], [6.954, 7.008, 15.73], [1.462, 2.025, 19.924]]}, "run_times": ["melt and quench of 2 cells with the learned potential PET-MAD, 64 runs (166 atoms): 3,141 to 6,192 s each on 4 vCPUs (AMD EPYC).", "r²SCAN relaxation, 128 runs (166 atoms): 117 to 1,399 s each on 16 vCPUs (AMD EPYC, Intel Xeon).", "HSE06 single point, 4 runs (166 atoms): 472 to 750 s each on 16 vCPUs (AMD EPYC, Intel Xeon)."]}